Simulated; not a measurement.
{"formula": "Cu4SnP10", "space_group": "R3m", "property": "point defect", "of": {"defect": "interstitial H"}, "method": {"name": "DD-RSH-CAM supercell at one k-point, with the atoms held where r²SCAN left them after a search in PBEsol, and corrected for its size", "program": "VASP 6.6.1, with our DFT code for the band gap and the permittivities, and pydefect 0.10.1 for the correction", "known_error": "Hydrogen's levels were 0.13 eV from measured ones on average in eight semiconductors."}, "notes": ["Charges from +1 to −1 were calculated, in a supercell of 60 atoms whose images lie 10.3 Å apart. There, at one mean-value k-point, away from Γ, VASP relaxed 13 defect structures with PBEsol, and then, with r²SCAN, the best at each charge that the defect held. A relaxation stops, often at its first step in the second functional, once it is predicted to gain under 4 meV more in the first or 8 meV in the second, and that gain is counted. One that runs out of steps may have up to 50 meV left. The size correction (after Kumagai and Oba) uses a static permittivity of 15.1 to 16.4 by axis.", "Only its likeliest places were calculated, so a lower one may have been missed. Only the nearest neighbours are listed, so longer bonds may be left out.", "A shallow level's depth isn't the hybrid's own, since the model takes its mass and permittivity from the study in r²SCAN."], "caution": "Some of these results are doubtful; see the notes after them.", "structure": {"cell": {"a": 7.276, "c": 17.762}, "sites": [["Cu", "3a", 0, 0, 0], ["Cu", "9b", 0.1632, 0.8368, 0.2067], ["Sn", "3a", 0, 0, 0.4279], ["P", "3a", 0, 0, 0.873], ["P", "9b", 0.1631, 0.8369, 0.832], ["P", "9b", 0.1647, 0.8353, 0.7092], ["P", "9b", 0.1713, 0.8287, 0.3326]], "relaxed_in": "r²SCAN", "starting_structure": "a calculated one from the Materials Project"}, "values": {"host_band_gap_eV": 0.98, "stable_charges": [1, 0], "transition_levels": [{"charges": "+1/0", "above_valence_band_eV": 0.97, "below_conduction_band_eV": 0.01, "kind": "shallow donor"}]}, "ground_state": {"method": "r²SCAN", "program": "our DFT code", "energy_above_hull_meV_per_atom": 0, "magnetic_order": "none"}, "notes_on_the_results": {"notes": ["VASP then ran DD-RSH-CAM on three of the defect's structures and on the perfect cell, with the atoms held. Those are the states that were stable in r²SCAN or might become so, and the hybrid hasn't tested any other charge. The valence-band top is the perfect cell's highest level, moved by r²SCAN's step from its k-point to the true top, and the gap of 1.0 eV is DD-RSH-CAM's by our DFT code. These values leave out spin–orbit coupling, which hardly changes the ground state's gap. DD-RSH-CAM's share of exact exchange falls from 100% at short range to 7% at long range, which is the inverse of the crystal's electronic permittivity, and is half way between at 0.4 Å. In our tests DD-RSH-CAM gives Cu₂O its measured gap, but makes those of CuCl, CuBr and CuI 0.5 to 0.8 eV too wide.", "As the Fermi level rises through the gap, the defect's charge goes from +1 to 0. (+1/0) is shallow: no deeper state of its electron was found, and a hydrogen-like model with a calculated band mass of 0.22 free-electron masses binds it by roughly 0.012 eV. No negative state was found to be stable in the gap (though the crossing (+1/−1) lies only 0.11 eV inside the conduction band).", "Counting from the valence-band top, the study from r²SCAN's energies, in HSE06's gap of 1.0 eV, has (+1/0) at 0.77 eV; (0/−1) at 0.93 eV. That puts (+1/0) 0.27 eV and (0/−1) 0.11 eV below HSE06's conduction-band bottom.", "At a charge of +1, it has 1 P at 1.41 Å, and one Cu atom has moved 0.9 Å away from it.", "At a charge of +1, DD-RSH-CAM leaves a force of 0.7 eV/Å, net of any in the perfect cell, on an atom, so that state might gain up to some tenths of an eV by relaxing.", "The remaining notes are on the crystal's structure and ground state.", "At its size, the gap in r²SCAN is typically 20 to 40% too narrow, by our tests, and can be under half the real one."]}, "run_times": {"this_property": ["Our DFT code, r²SCAN DFPT permittivity and Born charges with their ground state (15 atoms, 108 k-points, 6×6×6 k-mesh for the density and further k-points of its own for the field's response): 98 s on 16 vCPUs (AMD EPYC).", "Our DFT code, RPA@r²SCAN dielectric matrix at one q-point with its ground state (15 atoms, 4 k-points, 1,132 empty bands, 150 eV screening cutoff): 30 s on 16 vCPUs (AMD EPYC).", "Our DFT code, DD-RSH-CAM single point (15 atoms, 4×4×4 k-mesh): 72 s on 16 vCPUs (AMD EPYC).", "Our DFT code, DD-RSH-CAM's screened stand-in single point with band energies (15 atoms, 4×4×4 k-mesh, bands at 2 k-points): 1.9 min on 16 vCPUs (AMD EPYC).", "Our DFT code, r²SCAN single point (15 atoms, 50 k-points): 9 s on 4 vCPUs (Intel Xeon Platinum 8488C).", "Our DFT code, HSE06 single point with band energies (15 atoms, 4×4×4 k-mesh, bands at 2 k-points): 75 s on 16 vCPUs (AMD EPYC).", "Our DFT code, r²SCAN single point with band energies (15 atoms, 4×4×4 k-mesh, bands at 4 k-points): 8 s on 4 vCPUs (AMD EPYC).", "Our DFT code, r²SCAN DFPT Γ-point phonons, permittivity and Born charges with their ground state (15 atoms, 108 k-points, 6×6×6 k-mesh for the density and further k-points of its own for the field's response): 2.6 min on 16 vCPUs (AMD EPYC).", "pydefect, finite-size charge corrections, 15 runs: 2 to 3 s each on 4 vCPUs (AMD EPYC), summing to 35 s.", "Its runs, timed or not, include those on the perfect crystal, and the semilocal search for the defect's structures."]}}